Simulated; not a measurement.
{"material": "amorphous Si₆₀H₁₉N₁₁C₁₀ at 2.290 g/cm³", "nominal_atomic_percent": {"C": 10.0, "H": 19.0, "N": 11.0, "Si": 60.0}, "how_its_cells_were_made": "Learned potentials (NEPs) cooled 6 melts of about 113 atoms (starting temperature 3300 to 3600 K) at 7.2 to 7.9 K/ps, at the stated density. Of several coolings of each, the amorphous one of lowest energy was annealed by the learned potential PET-MAD. The amorphous ones were 6 from NEP89. VASP, in r²SCAN+rVV10 without spin, then relaxed each glass's atoms at 0 K. Springs hindered gas molecules from forming while it was hot. The density is an input. So fast a quench leaves far more dangling bonds than a real film has, and the composition may really crystallise or unmix.", "caution": "Some of these results are doubtful; see the notes after them.", "cell": "Number 4 of 6. One cell's values scatter about the glass's.", "atoms_in_the_cell": {"C": 11, "H": 21, "N": 13, "Si": 67}, "structure": {"method": "A learned potential's quench, last relaxed in r²SCAN+rVV10 by our DFT code.", "cubic_cell_side_angstrom": 11.715, "positions_angstrom": {"C": [[8.82, 6.28, 2.59], [1.0, 4.17, 7.89], [11.05, 9.46, 2.18], [6.92, 8.98, 9.76], [7.86, 7.03, 0.25], [2.32, 7.88, 2.88], [9.07, 6.77, 1.16], [0.86, 9.47, 4.97], [2.36, 6.55, 2.07], [1.14, 5.14, 11.28], [3.85, 8.1, 11.1]], "H": [[9.65, 5.99, 0.65], [5.97, 2.92, 1.53], [5.24, 6.2, 11.04], [4.97, 6.4, 8.07], [7.19, 9.29, 8.75], [2.94, 8.08, 7.84], [6.25, 9.87, 0.41], [8.2, 6.99, 3.13], [3.25, 6.51, 1.44], [5.34, 8.21, 7.64], [8.42, 7.14, 5.03], [4.21, 7.79, 10.12], [8.8, 4.85, 10.49], [7.35, 6.09, 0.01], [7.11, 7.66, 0.75], [2.51, 5.72, 2.79], [10.18, 5.17, 4.62], [4.68, 8.55, 11.66], [3.6, 7.17, 11.6], [0.05, 10.19, 5.17], [6.17, 8.19, 9.64]], "N": [[10.03, 5.43, 7.18], [0.89, 6.71, 6.55], [11.69, 11.04, 11.24], [11.71, 7.29, 0.4], [11.3, 7.37, 4.12], [10.43, 8.35, 6.66], [9.67, 8.94, 11.24], [1.94, 9.75, 0.81], [9.0, 7.44, 8.92], [2.52, 10.46, 9.98], [11.56, 5.23, 2.39], [10.59, 9.87, 8.88], [11.62, 7.01, 9.01]], "Si": [[2.27, 9.02, 10.96], [11.62, 2.91, 8.82], [8.3, 0.0, 10.52], [11.27, 2.94, 4.91], [5.56, 6.88, 3.93], [7.54, 3.62, 4.97], [1.99, 2.41, 2.04], [3.49, 2.63, 5.4], [4.67, 0.46, 0.32], [4.11, 5.52, 7.25], [9.84, 3.24, 1.07], [0.7, 0.79, 8.11], [1.5, 3.77, 6.03], [2.81, 4.16, 8.63], [0.0, 5.79, 7.73], [9.63, 9.76, 5.89], [4.86, 1.05, 3.76], [9.58, 3.9, 6.29], [6.36, 2.03, 0.38], [2.74, 4.16, 10.94], [10.82, 0.84, 3.96], [6.04, 3.41, 10.23], [6.25, 10.44, 10.72], [3.33, 7.45, 4.42], [4.89, 4.9, 11.65], [4.83, 10.86, 2.34], [2.29, 5.99, 5.83], [11.54, 3.76, 11.04], [2.57, 1.77, 11.55], [11.61, 3.47, 2.6], [2.9, 9.53, 2.23], [7.1, 1.26, 4.63], [4.59, 0.5, 7.76], [7.29, 9.6, 5.81], [2.61, 0.63, 6.45], [5.61, 4.88, 2.3], [1.34, 0.02, 10.26], [9.97, 10.33, 3.56], [7.97, 4.37, 9.34], [8.49, 0.64, 8.26], [10.46, 6.04, 3.48], [4.09, 9.47, 5.28], [0.07, 7.92, 5.71], [0.48, 10.62, 1.16], [8.7, 0.5, 2.96], [4.74, 2.72, 8.36], [7.95, 4.53, 2.65], [0.81, 6.0, 1.19], [2.21, 10.74, 4.59], [5.38, 3.77, 6.32], [10.46, 8.22, 8.4], [7.2, 7.17, 5.91], [4.09, 9.0, 7.59], [8.52, 1.33, 0.72], [5.99, 9.31, 3.84], [4.14, 10.59, 9.31], [1.12, 0.42, 2.88], [8.37, 8.05, 10.45], [8.53, 6.15, 7.86], [6.74, 0.03, 6.73], [10.34, 8.19, 0.91], [10.23, 10.39, 10.5], [0.57, 8.57, 3.35], [0.75, 7.06, 10.54], [9.3, 2.77, 8.27], [10.45, 11.17, 7.65], [3.98, 3.12, 3.13]]}}, "density": {"method": "It's an input.", "g_per_cm3": 2.29}, "pressure": {"method": "The static pressure at that density, in r²SCAN+rVV10 by our DFT code.", "known_error": "It was within 1.5 GPa of VASP's in 19 films. It depends on the quench, and isn't a prediction of a deposited film's stress.", "gpa": -1.4}, "thermal_conductivity": {"method": "Calculated by the harmonic theory of Allen and Feldman, in r²SCAN+rVV10 without spin, by our plane-wave PAW DFT code. That relaxed the cell's atoms again at its volume, to 0.003 eV/Å, and found its force constants by perturbation theory, at 500 eV and the k-point (¼, ¼, ¼). They were interpolated to 4×4×4 wavevectors. The long-ranged forces of the Born charges are left out in this cell, where the filled and empty levels at that k-point, which may be a defect's, lie within 0.5 eV, and the levels there are smeared by 0.05 eV. A mode's diffusivity sums its couplings to the others by the heat flux, and we gave that sum's delta function a Gaussian's standard deviation of 1.3 meV, which is four spacings of the lower half of the modes. The modes have Bose–Einstein statistics, and the structure is frozen at every temperature. Anharmonicity, the long free paths of sound waves, any electrons' heat and a film's interfaces are left out.", "known_error": "It failed its check, and can read far too low. For 17 films of silicon nitride, silicon and carbon at room temperature, it gave a median 0.7 of the measured value, and 0.4 to 1.0 for eight in ten. It told them apart no better than one constant does. Hydrogenated silicon came out at a third of the measured value, and a bulk diamond-like carbon at under a tenth. Three carbon films read 0.8 to 1.5 at room temperature, and 0.4 to 0.9 at 100 K.", "cautions": ["Some of these results are doubtful; see the notes after them."], "at_300_k_w_per_m_k": 0.726, "along_x_y_and_z_at_300_k_w_per_m_k": [0.66, 0.724, 0.794], "by_temperature_w_per_m_k": {"100 K": 0.408, "150 K": 0.553, "200 K": 0.639, "250 K": 0.692, "300 K": 0.726, "400 K": 0.765, "500 K": 0.785, "600 K": 0.797}, "notes_on_the_results": {"cautions": ["In this cell, halving or doubling the Gaussian changes the value at 100 K by 12%."]}}, "notes_on_the_results": {"caution": ["Some or all of this glass's cells have partly unmixed, into domains about as wide as a cell. So the values can depend on the cell's size, and needn't be a uniform glass's."]}, "run_times": ["r²SCAN+rVV10 relaxation, perturbation theory and Allen–Feldman sums in our DFT code (112 atoms): 730 s on 16 vCPUs (AMD EPYC)."]}